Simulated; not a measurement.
{"series": "Ti(CH3)F3* + H* → TiF3* + CH4*, on the clean faces of conductors", "what_changes": "the face", "about": "These values are gathered from the members' own records, and the series may have further members that aren't given here. A pair of members is compared in the methods that have both. The methods disagree on it if two put it in opposite orders, each by more than any stated margin, and it's otherwise too close to tell if one is within that margin. Signs are counted likewise. A percentage is null where the mean size is within the margin. Agreement between methods doesn't show that they're right.", "quantities": [{"quantity": "the reaction's energy, in eV", "methods_and_checks": ["Plane-wave PAW DFT. rev-vdW-DF2 made the structures and vibrations, from starts that learned potentials proposed, and r²SCAN+rVV10, optB88-vdW and RPBE are single points on those structures. optB88-vdW is close kin to rev-vdW-DF2, so their agreement shows little, and RPBE has no dispersion, so it binds large fragments too weakly. A star marks what is adsorbed. Each fragment is alone in its cell on a clean face, where a film that grows is crowded and rough. Energies are electronic, with no zero-point energy unless they say so. Against 9 binding energies of H, O and small molecules on Ru, Rh and Ir, derived from measurements, the mean absolute error was 0.33 eV (29% of the mean size) in rev-vdW-DF2, 0.49 (43%) in r²SCAN+rVV10, 0.33 (29%) in optB88-vdW and 0.29 (25%) in RPBE. In rev-vdW-DF2, all of them were too strong. RPBE's error is mostly that of NH₃ and two alkanes, which it binds too weakly or not at all. In rev-vdW-DF2, 7 differences between them of over 0.2 eV (0.61 on average) were 25% off, and 100% had the right sign. So rev-vdW-DF2 missed our pass mark (0.2 eV and 25%, with differences under 50% off and 85% right in sign). Trends between faces are barely tested. No measured case had a halogen, a precursor or a large ligand, or was on Mo or a compound. In all 26 whole reactions that were checked against tabulated enthalpies (of metal halides, carbonyls and RuO₄), all four methods put the way from the gaseous precursor to the film too far uphill, by a mean 1.6 to 1.9 eV a molecule (47% to 57% of the mean size). Their spread doesn't show this error, and how it's shared among the steps is unknown."], "members": [{"member": "Al₃Ti(110)", "note": "TiF3* has a moment in r²SCAN+rVV10 that differs from rev-vdW-DF2's by over 2 μB, so that energy may include the slab's own magnetism.", "rev-vdW-DF2": 0.14, "r²SCAN+rVV10": 0.1, "optB88-vdW": 0.12, "RPBE": -0.3}, {"member": "γ-TiAl(110)", "note": "TiF3* has a moment, but r²SCAN+rVV10 would make the whole slab a magnet. So that method ran without spin, and its energy includes rev-vdW-DF2's change with spin, of -0.01 eV. TiF3* has a moment in RPBE that differs from rev-vdW-DF2's by over 2 μB, so that energy may include the slab's own magnetism.", "rev-vdW-DF2": 0.55, "r²SCAN+rVV10": 0.71, "optB88-vdW": 0.54, "RPBE": 0.1}], "agreement": {"margin": 0.05, "all methods but RPBE": {"on_each_member's_sign": {"agree": 2, "disagree": 0}, "on_each_pair's_order": {"agree": 1, "disagree": 0}}, "all methods": {"on_each_member's_sign": {"agree": 1, "disagree": 1}, "on_each_pair's_order": {"agree": 1, "disagree": 0}}, "r²SCAN+rVV10 against rev-vdW-DF2": {"on_each_member's_sign": {"agree": 2, "disagree": 0}, "on_each_pair's_order": {"agree": 1, "disagree": 0}, "mean_difference": 0.06, "mean_absolute_difference_as_percent_of_the_mean_size": 29.0, "mean_absolute_difference_in_changes_between_members_as_percent_of_their_mean_size": 48.8}, "optB88-vdW against rev-vdW-DF2": {"on_each_member's_sign": {"agree": 2, "disagree": 0}, "on_each_pair's_order": {"agree": 1, "disagree": 0}, "mean_difference": -0.015, "mean_absolute_difference_as_percent_of_the_mean_size": 4.3, "mean_absolute_difference_in_changes_between_members_as_percent_of_their_mean_size": 2.4}, "RPBE against rev-vdW-DF2": {"on_each_member's_sign": {"agree": 1, "disagree": 1}, "on_each_pair's_order": {"agree": 1, "disagree": 0}, "mean_difference": -0.445, "mean_absolute_difference_as_percent_of_the_mean_size": 129.0, "mean_absolute_difference_in_changes_between_members_as_percent_of_their_mean_size": 2.4}}}, {"quantity": "the barrier, as the rise from the reactants to the highest of them, the top and the products, in eV", "methods_and_checks": ["Plane-wave PAW DFT. rev-vdW-DF2 made the structures and vibrations, from starts that learned potentials proposed, and r²SCAN+rVV10, optB88-vdW and RPBE are single points on those structures. optB88-vdW is close kin to rev-vdW-DF2, so their agreement shows little, and RPBE has no dispersion, so it binds large fragments too weakly. A star marks what is adsorbed. Each fragment is alone in its cell on a clean face, where a film that grows is crowded and rough. Energies are electronic, with no zero-point energy unless they say so. Against 15 barriers of small molecules on Ru, Rh, Ir and NiAl, derived from measurements (three are those of functionals that match molecular beams, one of them RPBE), the mean absolute error was 0.41 eV (46% of the mean size) in rev-vdW-DF2, 0.50 (55%) in r²SCAN+rVV10, 0.35 (39%) in optB88-vdW and 0.16 (18%) in RPBE. On average rev-vdW-DF2 put the 7 from the gas 0.56 eV (77%) too low, the 5 splittings on the surface 0.29 eV (31%) too low and the 3 recombinations 0.28 eV (22%) too high. In rev-vdW-DF2, 29 differences between them of over 0.2 eV (0.87 on average) were 58% off, and 86% had the right sign. So rev-vdW-DF2 missed our pass mark (0.2 eV and 25%, with differences under 50% off and 85% right in sign). RPBE met it. Trends between faces are barely tested. No measured case had a halogen, a precursor or a large ligand, or was on Mo or a silicide. In all 26 whole reactions that were checked against tabulated enthalpies (of metal halides, carbonyls and RuO₄), all four methods put the way from the gaseous precursor to the film too far uphill, by a mean 1.6 to 1.9 eV a molecule (47% to 57% of the mean size). Their spread doesn't show this error, and how it's shared among the steps is unknown."], "members": [{"member": "Al₃Ti(110)", "note": "TiF3* has a moment in r²SCAN+rVV10 that differs from rev-vdW-DF2's by over 2 μB, so that energy may include the slab's own magnetism.", "rev-vdW-DF2": 0.92, "r²SCAN+rVV10": 0.95, "optB88-vdW": 0.91, "RPBE": 0.68}, {"member": "γ-TiAl(110)", "note": "TiF3* has a moment, but r²SCAN+rVV10 would make the whole slab a magnet. So that method ran without spin, and its energy includes rev-vdW-DF2's change with spin, of -0.01 eV. TiF3* has a moment in RPBE that differs from rev-vdW-DF2's by over 2 μB, so that energy may include the slab's own magnetism. ", "rev-vdW-DF2": 1.38, "r²SCAN+rVV10": 1.45, "optB88-vdW": 1.37, "RPBE": 1.18}], "agreement": {"margin": 0.05, "all methods but RPBE": {"on_each_member's_sign": {"agree": 2, "disagree": 0}, "on_each_pair's_order": {"agree": 1, "disagree": 0}}, "all methods": {"on_each_member's_sign": {"agree": 2, "disagree": 0}, "on_each_pair's_order": {"agree": 1, "disagree": 0}}, "r²SCAN+rVV10 against rev-vdW-DF2": {"on_each_member's_sign": {"agree": 2, "disagree": 0}, "on_each_pair's_order": {"agree": 1, "disagree": 0}, "mean_difference": 0.05, "mean_absolute_difference_as_percent_of_the_mean_size": 4.3, "mean_absolute_difference_in_changes_between_members_as_percent_of_their_mean_size": 8.7}, "optB88-vdW against rev-vdW-DF2": {"on_each_member's_sign": {"agree": 2, "disagree": 0}, "on_each_pair's_order": {"agree": 1, "disagree": 0}, "mean_difference": -0.01, "mean_absolute_difference_as_percent_of_the_mean_size": 0.9, "mean_absolute_difference_in_changes_between_members_as_percent_of_their_mean_size": 0.0}, "RPBE against rev-vdW-DF2": {"on_each_member's_sign": {"agree": 2, "disagree": 0}, "on_each_pair's_order": {"agree": 1, "disagree": 0}, "mean_difference": -0.22, "mean_absolute_difference_as_percent_of_the_mean_size": 19.1, "mean_absolute_difference_in_changes_between_members_as_percent_of_their_mean_size": 8.7}}}]}